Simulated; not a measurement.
{"formula": "La3ScAl2O9", "space_group": "P-3m1", "property": "infrared spectrum", "method": {"name": "r²SCAN, from the harmonic vibrations at Γ and the Born charges", "program": "dft", "known_error": "In our tests of r²SCAN on 200 measured infrared and Raman lines of 41 crystals, half of the frequencies were within 1.6% and nine in ten within 7%, soft ones worst, but no intensity was compared with a measurement."}, "notes": ["By symmetry, the optical modes are 4A1g + 5Eg, seen in Raman spectra alone; 7A2u + 9Eu, seen in infrared spectra alone; and 2A1u + A2g, seen in neither.", "Only a few kinds of bond are examined in naming a mode's motion, so it may also stretch others.", "The lines are at their harmonic, transverse frequencies, and a negative one is imaginary. Stability away from Γ wasn't calculated. Intensities are areas, averaged over directions and for a mole of the formula as it's written. A relative one has the largest as 100, and is null where symmetry forbids the line. Brackets give the direction of the field that is absorbed. Only the main shares of the kinetic energy are given.", "The remaining notes are on the crystal's structure and ground state.", "The gap in r²SCAN is typically 20 to 30% too narrow, by our tests."], "caution": "Some of these results are doubtful; see the notes after them.", "structure": {"cell": {"a": 5.464, "c": 6.724}, "sites": [["La", "1a", 0, 0, 0], ["La", "2d", "1/3", "2/3", 0.325], ["Sc", "1b", 0, 0, 0.5], ["Al", "2d", "1/3", "2/3", 0.8386], ["O", "3e", 0.5, 0, 0], ["O", "6i", 0.173, 0.827, 0.6782]], "relaxed_in": "r²SCAN", "starting_structure": "a calculated one from the Alexandria database"}, "values": {"infrared_active_lines": 16, "strongest_line_cm-1": null, "as_calculated_for_the_unstable_structure": {"strongest_line_cm-1": 339, "its_intensity_km_per_mol": 2205, "total_intensity_km_per_mol": 15078, "highest_polar_longitudinal_frequency_cm-1": 798, "lines": [{"frequency_cm-1": -117, "symmetry": "A1u", "relative_intensity": null, "raman_active": false, "kinetic_energy": "O 100%"}, {"frequency_cm-1": -76, "symmetry": "A2g", "relative_intensity": null, "raman_active": false, "kinetic_energy": "O 100%"}, {"frequency_cm-1": -58, "symmetry": "Eu (⊥ c)", "relative_intensity": 17, "raman_active": false, "kinetic_energy": "O 91%"}, {"frequency_cm-1": 67, "symmetry": "Eg", "relative_intensity": null, "raman_active": true, "kinetic_energy": "O 91%"}, {"frequency_cm-1": 95, "symmetry": "A2u (∥ c)", "relative_intensity": 74, "raman_active": false, "kinetic_energy": "La 45%, O 44%"}, {"frequency_cm-1": 99, "symmetry": "Eg", "relative_intensity": null, "raman_active": true, "kinetic_energy": "La 93%"}, {"frequency_cm-1": 102, "symmetry": "Eu (⊥ c)", "relative_intensity": 85, "raman_active": false, "kinetic_energy": "La 59%, O 36%"}, {"frequency_cm-1": 105, "symmetry": "Eu (⊥ c)", "relative_intensity": 83, "raman_active": false, "kinetic_energy": "La 66%, O 27%"}, {"frequency_cm-1": 105, "symmetry": "A1g", "relative_intensity": null, "raman_active": true, "kinetic_energy": "La 97%"}, {"frequency_cm-1": 117, "symmetry": "A2u (∥ c)", "relative_intensity": 18, "raman_active": false, "kinetic_energy": "La 85%"}, {"frequency_cm-1": 242, "symmetry": "Eu (⊥ c)", "relative_intensity": 0, "raman_active": false, "kinetic_energy": "O 100%"}, {"frequency_cm-1": 253, "symmetry": "A1u", "relative_intensity": null, "raman_active": false, "kinetic_energy": "O 100%"}, {"frequency_cm-1": 339, "symmetry": "Eu (⊥ c)", "relative_intensity": 100, "raman_active": false, "kinetic_energy": "Sc 66%, O 28%"}, {"frequency_cm-1": 352, "symmetry": "A2u (∥ c)", "relative_intensity": 55, "raman_active": false, "kinetic_energy": "Sc 68%, O 25%"}, {"frequency_cm-1": 387, "symmetry": "Eg", "relative_intensity": null, "raman_active": true, "kinetic_energy": "O 90%"}, {"frequency_cm-1": 395, "symmetry": "A1g", "relative_intensity": null, "raman_active": true, "kinetic_energy": "O 56%, Al 44%"}, {"frequency_cm-1": 425, "symmetry": "Eu (⊥ c)", "relative_intensity": 21, "raman_active": false, "kinetic_energy": "O 85%"}, {"frequency_cm-1": 428, "symmetry": "A2u (∥ c)", "relative_intensity": 29, "raman_active": false, "kinetic_energy": "O 50%, Al 47%"}, {"frequency_cm-1": 464, "symmetry": "Eu (⊥ c)", "relative_intensity": 56, "raman_active": false, "kinetic_energy": "Al 61%, O 26%"}, {"frequency_cm-1": 485, "symmetry": "Eg", "relative_intensity": null, "raman_active": true, "kinetic_energy": "Al 78%, O 21%"}, {"frequency_cm-1": 508, "symmetry": "A2u (∥ c)", "relative_intensity": 12, "raman_active": false, "kinetic_energy": "O 63%, Al 26%"}, {"frequency_cm-1": 522, "symmetry": "Eu (⊥ c)", "relative_intensity": 9, "raman_active": false, "kinetic_energy": "O 96%", "motion": "stretches Al–O"}, {"frequency_cm-1": 527, "symmetry": "A1g", "relative_intensity": null, "raman_active": true, "kinetic_energy": "O 50%, Al 48%"}, {"frequency_cm-1": 641, "symmetry": "Eg", "relative_intensity": null, "raman_active": true, "kinetic_energy": "O 93%", "motion": "stretches Al–O"}, {"frequency_cm-1": 658, "symmetry": "A2u (∥ c)", "relative_intensity": 35, "raman_active": false, "kinetic_energy": "O 91%", "motion": "stretches Al–O"}, {"frequency_cm-1": 672, "symmetry": "Eu (⊥ c)", "relative_intensity": 84, "raman_active": false, "kinetic_energy": "O 90%", "motion": "stretches Al–O"}, {"frequency_cm-1": 779, "symmetry": "A2u (∥ c)", "relative_intensity": 6, "raman_active": false, "kinetic_energy": "O 95%", "motion": "stretches Al–O"}, {"frequency_cm-1": 822, "symmetry": "A1g", "relative_intensity": null, "raman_active": true, "kinetic_energy": "O 93%", "motion": "stretches Al–O"}]}}, "ground_state": {"method": "r²SCAN", "program": "dft", "energy_above_hull_meV_per_atom": 51, "magnetic_order": "none"}, "notes_on_the_results": {"notes": ["The second strongest line, at 102 cm⁻¹, is 85% as strong as the strongest, so a small error could make them change places. No line or strength counts as a value, since the structure is unstable.", "The Born charges, as means over directions and each element's atoms, are 4.44 for La, 3.73 for Sc, 3.04 for Al and −2.57 for O.", "An imaginary frequency means that in r²SCAN the crystal would distort along that vibration. Moving the atoms along the vibration at 117i cm⁻¹ would lower the space group to P321."]}, "run_times": {"this_property": ["r²SCAN DFPT Γ-point phonons, permittivity and Born charges with their ground state (15 atoms, 72 k-points, further k-points of its own for the field's response): 19 s on 16 vCPUs (AMD EPYC)."]}}